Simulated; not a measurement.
{"formula": "Sr2PdAu3Sn4", "space_group": "P-4m2", "property": "plasma frequency and Fermi velocity", "method": {"name": "r²SCAN", "program": "The DFT code and BoltzTraP2 26.3.1", "known_error": "In our tests on 28 metals, its plasma frequencies missed the measured ones by 13% in the median and were mostly too high, most of all in the magnets Fe and FeSn, at 1.7 and 2.6 times the measured."}, "notes": ["BoltzTraP2 interpolated the bands from 544 irreducible k-points. The sums over the Fermi surface are at 300 K, without spin–orbit coupling. The plasma frequency is Drude's, unscreened. All electrons are taken to have one mean free path λ, which isn't calculated. Correlations that make electrons heavier are left out."], "values": {"plasma_frequency_eV": 5.03, "rms_fermi_velocity_1e5_m_per_s": 7.42, "resistivity_times_mean_free_path_1e-16_ohm_m2": 15.1, "lowest_plasma_frequency_eV": 3.89, "highest_plasma_frequency_eV": 5.52, "resistivity_times_mean_free_path_along_best_axis_1e-16_ohm_m2": 12.5, "resistivity_times_mean_free_path_along_worst_axis_1e-16_ohm_m2": 25.8}, "structure": {"cell": {"a": 4.694, "c": 11.203}, "sites": [["Sr", "2g", 0, 0.5, 0.2396], ["Pd", "1a", 0, 0, 0], ["Au", "1b", 0.5, 0.5, 0], ["Au", "2g", 0, 0.5, 0.6389], ["Sn", "1c", 0.5, 0.5, 0.5], ["Sn", "1d", 0, 0, 0.5], ["Sn", "2g", 0, 0.5, 0.879]], "relaxed_in": "r²SCAN", "starting_structure": "a calculated one from the Alexandria database"}, "ground_state": {"method": "r²SCAN", "program": "dft", "energy_above_hull_meV_per_atom": 15, "magnetic_order": "none"}, "notes_on_the_results": {"notes": ["The plasma frequency is 5.52 eV in the ab plane and 3.89 along c, with a root mean square of 5.03. On their own k-mesh, these sums have 0.43 states per eV and atom at the Fermi level.", "The resistivity times λ is 12.5 × 10⁻¹⁶ Ω m² in the ab plane and 25.8 along c, with a harmonic mean of 15.1."]}, "run_times": {"this_property": ["r²SCAN single point with band energies (10 atoms, 196 k-points, bands at 40 k-points): 29 s on 4 vCPUs (AMD EPYC).", "r²SCAN single point with band energies, 6 runs (10 atoms, 196 k-points): from 12 s (bands at 228 k-points) to 51 s (bands at 320 k-points) on 16 vCPUs (AMD EPYC), summing to 3.3 min.", "BoltzTraP2, band interpolation and Boltzmann transport, 4 runs (10 atoms): from 7 s (5 bands, 40 irreducible k-points) to 9 s (6 bands, 544 irreducible k-points) on 4 vCPUs (AMD EPYC), summing to 30 s.", "Together these used 56 vCPU-minutes."]}}